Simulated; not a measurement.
{"formula": "Zr4RhPt", "space_group": "I422", "property": "optical response and colour of a metal", "method": {"name": "r²SCAN", "program": "dft", "known_error": "In our tests on 21 metals, its reflectance near 633 nm missed the measured one by 4 percentage points in the median, but by 19 to 28 in copper, TiN and AuAl₂, and in an earlier test by 38 in VN."}, "notes": ["The spectrum is that of independent particles, without local fields or spin–orbit coupling. The free electrons' damping isn't calculated, but taken as 0.1 eV. The transitions between bands are smeared by 0.1 eV, and their lifetimes, which would smooth peaks and dips, are left out.", "A reflectance is a flat surface's at normal incidence, and the colour is that of its mirror reflection in daylight. They and ε are means over polarisations. The film is free-standing and has that mean ε, and the sunlight is AM1.5G. The sphere is far smaller than the wavelength, and a value for a range is a mean over photon energy.", "The lowest plasmon is taken as the first energy at which ε₁ rises through zero with an ε₂ under 2, or under 5 if that zero is sharp. The strongest peak of energy loss can lie far higher. Over 8 eV ε₁ often grazes zero, so the plasmon can be many eV wide, and another zero could have counted. Its energy hasn't been tested against measurement."], "values": {"unscreened_plasma_energy_of_free_electrons_eV": 2.99, "polarisation_of_plasmon_and_onset": "none, as they are those of the mean ε", "lowest_plasmon_eV": 15.48, "interband_onset_eV": null, "reflectance_percent": {"450 nm": 52, "550 nm": 58, "633 nm": 59, "650 nm": 59}, "permittivity_at_633_nm": {"ε1": -3.3, "ε2": 24}, "interband_ε2": {"0.5 eV": 93, "0.75 eV": 71, "1 eV": 41, "1.25 eV": 35, "1.5 eV": 32, "2 eV": 23, "3 eV": 16, "5 eV": 9.2}, "plasmonic_quality_−ε1/ε2_at_633_nm": 0.14, "colour_CIELAB": {"L*": 81, "a*": 0, "b*": 4, "C*": 4}, "sunlight_absorbed_by_an_opaque_piece_percent": 38, "daylight_through_a_10_nm_film_percent": 21, "width_of_hyperbolic_range_eV": 0.0, "absorption_of_a_small_sphere_in_water_um2_per_um3": {"400 to 700 nm": 14, "700 to 1350 nm": 4.4}, "mean_interband_ε2_from_800_to_2500_nm": 51}, "structure": {"cell": {"a": 6.581, "c": 5.552}, "sites": [["Zr", "8j", 0.1627, 0.6627, 0.25], ["Rh", "2a", 0, 0, 0], ["Pt", "2b", 0, 0, 0.5]], "relaxed_in": "r²SCAN", "starting_structure": "a calculated one from the Alexandria database"}, "ground_state": {"method": "r²SCAN", "program": "dft", "energy_above_hull_meV_per_atom": 0, "magnetic_order": "none"}, "notes_on_the_results": {"notes": ["The mean ε₁ first rises through zero at 3.73 eV, but with an ε₂ of 11 that is too damped to count as a plasmon. The lowest zero that is sharp, or has little loss, is the plasmon at 15.48 eV.", "The mean ε₂ of the transitions between bands is already over 1 at 0.3 eV, the lowest energy that is looked at, so no onset is given. A clear window, in which it stays under 1 just above the plasmon, is looked for only where the plasmon lies under 5 eV.", "At 633 nm, depending on the polarisation, it reflects 60% across c and 57% along c, a contrast of 4 points by the unrounded values.", "The absorption of a small sphere of it in water has no strong, clear peak between 0.5 and 5 eV, but rises to 57 μm² per μm³ by 5 eV. The sphere's plasmon needs ε₁ near −3.5 and a small ε₂.", "From 1.04 eV to 1.39 eV, ε₁ is negative for one polarisation and positive for another, and that is the widest of several such stretches. But to count as hyperbolic it has to be larger in size than ε₂ in both, and no such range is 0.05 eV wide. Within that stretch it comes nearest at 1.28 eV, where ε is −9.5 + 34i across c and 9.5 + 39i along c."]}, "run_times": {"this_property": ["r²SCAN single point with independent-particle optics (6 atoms, 8×8×8 k-mesh, 66 empty bands): 19 min on 4 vCPUs (AMD EPYC)."]}}